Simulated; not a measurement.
{"material": "amorphous Ge₂₄As₇Se₄₀Te₂₉", "nominal_atomic_percent": {"As": 7.0, "Ge": 24.0, "Se": 40.0, "Te": 29.0}, "how_its_cells_were_made": "A learned potential (a NEP) cooled 6 melts of about 100 atoms (starting temperature 1200 K) at 0.7 K/ps, under 0.3 GPa, and another, PET-MAD, annealed them. VASP, in r²SCAN+rVV10 without spin, then relaxed each glass's atoms and volume at 0 K. The melts were cooled under a load, which was chosen to bring six trial glasses near their measured densities. So fast a quench leaves more disorder than a real glass has, and the composition may really crystallise or unmix.", "cell": "Number 6 of 6. One cell's values scatter about the glass's.", "atoms_in_the_cell": {"As": 8, "Ge": 24, "Se": 40, "Te": 29}, "structure": {"method": "A learned potential's quench, last relaxed in r²SCAN+rVV10 by our DFT code.", "cubic_cell_side_angstrom": 14.758, "positions_angstrom": {"As": [[3.95, 14.24, 0.14], [7.59, 4.98, 11.65], [13.4, 10.48, 0.75], [0.63, 1.78, 8.4], [10.78, 12.63, 8.49], [7.08, 1.45, 5.24], [0.73, 7.12, 1.97], [4.21, 8.23, 1.81]], "Ge": [[6.19, 10.92, 2.3], [13.1, 2.7, 0.5], [4.08, 4.47, 12.08], [9.41, 7.95, 11.59], [2.45, 7.86, 11.08], [0.3, 10.59, 6.41], [4.26, 1.82, 9.69], [11.29, 11.08, 11.14], [0.49, 5.06, 13.44], [9.21, 6.82, 8.49], [9.54, 3.28, 9.12], [14.03, 13.36, 10.35], [6.19, 9.63, 5.06], [11.76, 5.25, 6.0], [10.57, 2.66, 2.94], [3.38, 8.87, 7.22], [4.58, 1.37, 2.66], [13.2, 11.59, 3.71], [14.59, 14.67, 13.78], [7.07, 10.69, 12.89], [5.96, 14.53, 11.45], [7.59, 12.92, 4.89], [1.99, 11.12, 9.49], [11.18, 1.8, 6.65]], "Se": [[0.39, 1.57, 0.6], [0.29, 10.71, 2.5], [7.94, 4.77, 8.17], [10.5, 9.67, 12.9], [7.77, 12.65, 2.51], [12.84, 10.25, 5.64], [1.81, 8.92, 5.45], [6.39, 0.86, 9.35], [2.94, 1.33, 7.79], [3.8, 11.07, 7.95], [12.85, 3.43, 2.75], [4.52, 4.18, 9.78], [1.98, 3.4, 12.56], [9.33, 3.3, 11.49], [11.5, 11.06, 2.12], [7.23, 8.86, 3.07], [13.03, 13.53, 8.21], [0.08, 10.01, 8.71], [2.95, 7.14, 8.84], [2.58, 10.15, 11.57], [1.62, 13.38, 9.94], [1.17, 5.01, 0.96], [10.13, 13.11, 10.81], [13.03, 4.23, 13.4], [6.91, 1.66, 2.83], [7.68, 10.99, 6.3], [0.72, 4.01, 9.38], [3.8, 1.94, 0.5], [5.72, 14.2, 5.63], [11.7, 3.88, 8.23], [3.78, 0.78, 11.78], [12.57, 13.7, 14.6], [11.18, 10.27, 8.94], [3.8, 13.87, 2.51], [9.42, 1.11, 8.26], [5.45, 7.9, 6.51], [3.43, 2.51, 4.41], [4.51, 10.95, 4.03], [8.47, 6.55, 13.28], [13.57, 11.49, 11.77]], "Te": [[4.36, 6.97, 12.55], [1.72, 12.96, 13.96], [7.35, 0.25, 13.63], [14.6, 2.69, 6.01], [8.7, 12.62, 13.81], [10.13, 7.47, 6.19], [0.06, 7.12, 11.91], [13.02, 7.79, 0.52], [10.0, 13.92, 5.3], [9.4, 6.32, 2.22], [3.23, 6.44, 3.51], [5.02, 10.91, 0.0], [7.63, 8.49, 9.76], [13.75, 14.02, 4.43], [6.16, 3.65, 13.47], [1.27, 12.86, 5.51], [13.89, 0.95, 11.47], [9.53, 3.89, 0.89], [11.88, 7.1, 2.96], [4.85, 5.66, 1.39], [9.52, 3.49, 5.13], [11.21, 1.1, 14.38], [10.58, 0.04, 2.7], [5.4, 3.43, 5.74], [13.68, 6.92, 7.09], [11.19, 6.71, 10.19], [0.94, 5.13, 7.06], [2.06, 8.7, 0.37], [5.83, 12.04, 10.97]]}}, "density": {"method": "The volume that VASP's r²SCAN+rVV10 gave after the learned potential's quench.", "known_error": "It was about 4% under the measured density in 32 chalcogenide glasses and films.", "g_per_cm3": 4.75}, "thermal_conductivity": {"method": "Calculated by the harmonic theory of Allen and Feldman, in r²SCAN+rVV10 without spin, by our plane-wave PAW DFT code. That relaxed the cell's atoms again at its volume, to 0.003 eV/Å, and found its force constants by perturbation theory, at 300 eV and Γ. They were interpolated to 4×4×4 wavevectors, with the long-ranged forces of the Born charges. A mode's diffusivity sums its couplings to the others by the heat flux, and we gave that sum's delta function a Gaussian's standard deviation of 0.34 meV, which is four spacings of the lower half of the modes. The modes have Bose–Einstein statistics, and the structure is frozen at every temperature. Anharmonicity, the long free paths of sound waves, any electrons' heat and a film's interfaces are left out.", "known_error": "It usually reads low, and it failed its check on changes. For about 35 chalcogenide glasses and films at room temperature, it gave a median of about 0.75 of the measured value, and 0.6 to 1.15 for eight in ten. Most bulk selenides read about 0.7, as did Ge₂Sb₂Te₅, the best-measured film, while one laboratory's films and two Te-rich glasses mostly read high. It followed the changes among bulk Ge–Ga–Se glasses, but among like tellurides it did worse than assuming none. Other temperatures are unchecked, and many such glasses soften or crystallise below 600 K.", "at_300_k_w_per_m_k": 0.113, "along_x_y_and_z_at_300_k_w_per_m_k": [0.111, 0.119, 0.108], "by_temperature_w_per_m_k": {"100 K": 0.104, "150 K": 0.109, "200 K": 0.111, "250 K": 0.112, "300 K": 0.113, "400 K": 0.113, "500 K": 0.114, "600 K": 0.114}}, "dielectric_response": {"method": "Perturbation theory in r²SCAN+rVV10 by our DFT code, on one shifted k-point, with the ions' part from the harmonic modes at Γ. One soft mode can dominate that part in a cell.", "known_error": "These weren't checked against measurements, and defect levels in a quenched cell's gap can inflate them. In 99 chalcogenide cells the electronic constant was a median 6% above that of a method in VASP, and the static one 9%. In this cell, the program warned that the k-points may be too few for this response.", "electronic_dielectric_constant": 9.09, "static_dielectric_constant": 13.2, "mean_born_charges_e": {"As": 1.79, "Ge": 2.31, "Se": -1.31, "Te": -0.6}}, "run_times": ["r²SCAN+rVV10 relaxation, perturbation theory with a field and Allen–Feldman sums in our DFT code (101 atoms): 2,470 s on 16 vCPUs (AMD EPYC)."]}